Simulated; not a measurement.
{"formula": "ThPt2Ge2", "space_group": "P4/nmm", "property": "orbital make-up of the electronic states", "method": {"name": "r²SCAN, with Löwdin's projections of the states", "program": "our DFT code", "known_error": "In our tests on 61 crystals, our DFT code and VASP agreed within 0.05 eV on a centre and 1 point on a share nine times in ten, but another choice of orbitals often changes a share by 10 to 60% of itself, and typically moves a centre by 0.1 eV, or by 0.3 for an early metal's d and 0.7 for a metal's p."}, "notes": ["Our DFT code projects the states on free atoms' orbitals, made orthogonal by Löwdin's method, and our own script averages over energy, so counts and shares are approximate.", "A shell's centre is the mean energy of the middle 80% of its filled states, over all its element's atoms, and its marks are the means around their 10% and 90% points. Its count includes its share of the bonds, so a formally empty shell has one too.", "Energies are from the Fermi level, and states are counted down to −12 eV, or −17 for Th 6d, Ge 4s and Ge 4p. A shell may have gaps between its marks, so its centre is a mean and needn't be a level. Weight in a distant band can pull a mark far out, and the centre too.", "Densities of states are of both spins, and are converged to about 5%, except beside narrow peaks and in dips. Those at the Fermi level are averaged over about 0.1 eV, so beside a steep edge they take in its tail.", "The rest of the states lies in shells that aren't named, such as most elements' outer s, or in no orbital, as between the atoms. Most metals' empty p shells aren't projected on, so their neighbours' counts and shares take in part of that weight.", "The d shell of Th is wide enough to take in part of the neighbours' states, so its weight in the filled states and at the Fermi level can be too high.", "The f shell of Th is empty in the free atom, so its count is mixed in from other states, and its weight in the filled states and at the Fermi level depends much on the projection.", "These states are calculated without spin–orbit coupling, which would split Pt 5d, Th 5f and Th 6d."], "structure": {"origin_choice": 2, "cell": {"a": 4.38, "c": 9.932}, "sites": [["Th", "2c", 0.25, 0.25, 0.2457], ["Pt", "2a", 0.75, 0.25, 0], ["Pt", "2c", 0.25, 0.25, 0.6213], ["Ge", "2b", 0.75, 0.25, 0.5], ["Ge", "2c", 0.25, 0.25, 0.8684]], "relaxed_in": "r²SCAN", "starting_structure": "a calculated one from the Materials Project"}, "values": {"filled_shells": {"Th 6d": {"electrons_per_atom": 2.8, "centre_eV": -2.97, "lower_mark_eV": -8.3, "upper_mark_eV": -0.5}, "Th 5f": {"electrons_per_atom": 0.6, "centre_eV": -2.11, "lower_mark_eV": -5.6, "upper_mark_eV": -0.2}, "Pt 5d": {"electrons_per_atom": 8.9, "centre_eV": -4.16, "lower_mark_eV": -6.1, "upper_mark_eV": -2.0}, "Ge 4s": {"electrons_per_atom": 1.4, "centre_eV": -9.44, "lower_mark_eV": -11.3, "upper_mark_eV": -2.9}, "Ge 4p": {"electrons_per_atom": 2.8, "centre_eV": -4.04, "lower_mark_eV": -6.9, "upper_mark_eV": -0.8}}, "states_at_the_fermi_level_per_eV_per_atom": 0.34, "mean_states_per_eV_per_atom_in_ranges_from_the_fermi_level": {"−1.5 to 0 eV": 0.52, "−0.3 to 0 eV": 0.39, "0 to 0.3 eV": 0.36, "0 to 1.5 eV": 0.38}, "shares_at_the_fermi_level_percent": {"Pt 5d": 27, "Ge 4p": 26, "Th 6d": 20, "Th 5f": 13, "Ge 4s": 7, "the rest": 8}, "states_at_the_fermi_level_per_eV_per_atom_of_its_element": {"Th 6d": 0.35, "Th 5f": 0.22, "Pt 5d": 0.23, "Ge 4s": 0.056, "Ge 4p": 0.22}}, "ground_state": {"method": "r²SCAN", "program": "our DFT code", "energy_above_hull_meV_per_atom": 0, "magnetic_order": "none"}, "notes_on_the_results": {"notes": ["Within 1.5 eV of the Fermi level the density of states, per eV and atom and averaged over about 0.1 eV, is highest (0.76) at the upper end of that range. Within 1.5 eV of the Fermi level it is lowest (0.28) at +0.80 eV."]}, "run_times": {"this_property": ["Our DFT code, r²SCAN single point with density of states (10 atoms, 256 k-points, 1,575-point k-mesh for the density of states): 17 s on 16 vCPUs (AMD EPYC)."]}}